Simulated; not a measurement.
{"formula": "CsHgBr3", "space_group": "P3_121", "property": "Seebeck coefficient against doping and temperature", "of": {"carriers": "electrons"}, "method": {"name": "Boltzmann equation at a constant relaxation time, on HSE06's bands with spin–orbit coupling, as our own script fitted them to its levels and r²SCAN's", "program": "The DFT code and BoltzTraP2 26.3.1", "known_error": "In our only tests with gaps over 1 eV in r²SCAN, on three oxides and TiCoSb, whose gaps reach 2.2 eV, it fell short of all 14 measured coefficients, typically by a third. Our checks add no k-points between the lines that a note describes, so a value can occasionally be off by several times what they show, above all where many bands cross near an edge, as in a supercell."}, "notes": ["Each mass is that of one parabolic band with as many electrons and the same conductivity or Seebeck coefficient.", "The values without an axis are for grains of all orientations side by side.", "While one sign of carrier conducts, the coefficient depends on how the relaxation time changes with energy, and not on its length. The second set of values has scattering in proportion to the density of states, which in doped crystals missed measurements by more, nearly always falling short, and sometimes had the wrong sign.", "The highest power factor is sought among the dopings of 10¹⁷ to 10²¹ per cm³ that give the coefficient the carriers' own sign, and leave the Fermi level within 0.5 eV of the gap.", "Doping only moves the Fermi level in the static crystal's bands, which is crude at 10²¹ per cm³. Phonon drag and polarons are left out, and whether the crystal can be so doped or so heated isn't calculated.", "The remaining notes are on the crystal's structure and ground state.", "The gap of a halide in r²SCAN+rVV10 is typically 25 to 35% too narrow, by our tests."], "caution": "Some of these results are doubtful; see the notes after them.", "structure": {"cell": {"a": 8, "c": 9.722}, "sites": [["Cs", "3a", 0.3018, 0, "1/3"], ["Hg", "3b", 0.3299, 0, "5/6"], ["Br", "3a", 0.7902, 0, "1/3"], ["Br", "6c", 0.2429, 0.7341, 0.0092]], "relaxed_in": "r²SCAN+rVV10", "starting_structure": "a calculated one from the Materials Cloud three-dimensional crystals database, as copied in the data set Massive Atomic Diversity"}, "values": {"net_doping_per_cm3": [1e+18, 1e+19, 1e+20, 1e+21], "seebeck_coefficient_microvolt_per_K": {"300 K": [-392, -202, -63, null], "600 K": [-482, -287, -117, null], "900 K": [-537, -340, -158, null]}, "seebeck_coefficient_with_scattering_by_density_of_states_microvolt_per_K": {"300 K": [-347, -162, -40, null], "600 K": [-435, -242, -81, null], "900 K": [-488, -292, -117, null]}, "seebeck_coefficient_by_axis_microvolt_per_K": {"a": {"300 K": [-394, -204, -64, null], "600 K": [-485, -290, -120, null], "900 K": [-540, -344, -162, null]}, "c": {"300 K": [-390, -200, -60, null], "600 K": [-478, -283, -112, null], "900 K": [-530, -334, -151, null]}}, "conductivity_over_relaxation_time_1e18_per_ohm_m_s": {"300 K": [0.061, 0.61, 5.8, null], "600 K": [0.059, 0.59, 5.7, null], "900 K": [0.058, 0.58, 5.7, null]}, "conductivity_over_relaxation_time_by_axis_1e18_per_ohm_m_s": {"a": {"300 K": [0.058, 0.58, 5.6, null], "600 K": [0.057, 0.57, 5.6, null], "900 K": [0.057, 0.56, 5.6, null]}, "c": {"300 K": [0.068, 0.67, 6.2, null], "600 K": [0.064, 0.64, 6.0, null], "900 K": [0.061, 0.61, 5.8, null]}}, "fermi_level_above_the_conduction_band_bottom_eV": {"300 K": [-0.05, 0.02, 0.16, null], "600 K": [-0.16, -0.03, 0.15, null], "900 K": [-0.29, -0.11, 0.13, null]}, "conductivity_mass_in_electron_masses": {"300 K": [0.46, 0.46, 0.48, null], "600 K": [0.47, 0.48, 0.49, null], "900 K": [0.48, 0.49, 0.5, null]}, "seebeck_mass_in_electron_masses": {"300 K": [0.45, 0.46, 0.46, null], "600 K": [0.46, 0.46, 0.47, null], "900 K": [0.47, 0.47, 0.47, null]}, "highest_power_factor_over_relaxation_time_1e10_W_per_m_K2_s": {"300 K": 2.8, "600 K": 7.9, "900 K": 14}, "doping_at_that_power_factor_per_cm3": {"300 K": 3e+19, "600 K": 8e+19, "900 K": 2e+20}, "seebeck_coefficient_at_that_power_factor_microvolt_per_K": {"300 K": -134, "600 K": -131, "900 K": -130}, "gap_of_these_bands_eV": 2.05}, "ground_state": {"method": "r²SCAN+rVV10", "program": "dft", "energy_above_hull_meV_per_atom": 0, "magnetic_order": "none"}, "notes_on_the_results": {"notes": ["The bands are r²SCAN's, corrected by a fit to HSE06's own levels at 33 k-points. Near the edges the fit misses a point that is left out of it by about 2 meV, on average.", "The bands have a gap of 2.05 eV, against a gap of 1.52 eV in r²SCAN with spin–orbit coupling.", "Within 0.3 eV of their bottom, the conduction bands have minima at Γ (one valley).", "The sums count the calculated bands' states within 1.2 eV of the band edges, with BoltzTraP2's limit on the Fermi function's argument (fd._FD_XMAX) set to 60. For the second set, our script finds the mean squared velocity at each energy in bins of 0.005 meV, on up to eight randomly shifted k-meshes.", "BoltzTraP2 interpolated the bands from 230 k-points that symmetry leaves distinct, and misses further points near the edges by about 1 meV. The crystal's lattice planes lie up to 9.7 Å apart, so each k-point near a band edge was put on a line of 16 across the zone, at right angles to those planes. As a check, the sums were repeated with lines of half as many, and with a Fourier series that is smoother from one line to the next, each time with other random shifts. That changes the given tables of Seebeck coefficients and conductivities by 1% or less, with a coefficient's size taken as at least 86 μV/K and at most 500.", "A null Seebeck coefficient at one doping is where the Fermi level would lie over 0.5 eV beyond the gap, which wasn't calculated."]}, "run_times": {"this_property": ["r²SCAN single point, 2 runs (15 atoms): 13 s (18 k-points) and 31 s (100 k-points) on 4 vCPUs (AMD EPYC).", "r²SCAN single point with band energies (15 atoms, 18 k-points, bands at 45 k-points): 14 s on 16 vCPUs (AMD EPYC).", "r²SCAN single point with band energies (15 atoms, 18 k-points, bands at 21 k-points): 31 s on 4 vCPUs (AMD EPYC).", "r²SCAN+SOC single point with band energies, 4 runs (15 atoms, 18 k-points): from 13 s (bands at 3 k-points) to 2.1 min (bands at 83 k-points) on 16 vCPUs (AMD EPYC), summing to 3.3 min.", "Gaussian-process model of a hybrid's correction to the bands, 3 runs: 1 to 2 s each on 4 vCPUs (Intel Xeon), summing to 4 s.", "HSE06+SOC single point with band energies, 3 runs (15 atoms, 9 k-points, light settings): from 3.1 min (bands at 9 k-points) to 4.3 min (bands at 12 k-points) on 32 vCPUs (AMD EPYC), summing to 11 min.", "r²SCAN+SOC single point with band energies, 2 runs (15 atoms, 18 k-points, bands at 81 k-points): 2.6 to 6.0 min each on 16 vCPUs (Intel Xeon).", "BoltzTraP2, band interpolation and Boltzmann transport, 3 runs (15 atoms, 28 bands): from 15 s (230 irreducible k-points) to 20 s (158 irreducible k-points) on 4 vCPUs (AMD EPYC), summing to 54 s.", "BoltzTraP2, band interpolation and search for valleys (15 atoms, 28 bands, 74 irreducible k-points): 3 s on 4 vCPUs (AMD EPYC).", "Together these used 9.2 vCPU-hours."]}}